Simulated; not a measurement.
{"formula": "ScInSnF6", "space_group": "P3m1", "property": "Mössbauer parameters", "of": {"nucleus": "119Sn"}, "method": {"name": "r²SCAN+rVV10", "program": "dft", "known_error": "In our tests its isomer shifts missed 27 measured ones by 0.12 mm/s on average, and its splittings were typically a quarter off, and too large for tin(II)."}, "notes": ["The parameters are for atoms at rest. Velocities are for the γ ray of 23.87 keV. The splitting has the sign of eQVzz, for the excited level's tabulated quadrupole moment Q of −132 mb (Stone, IAEA, INDC(NDS)-0833, 2021).", "The isomer shift is against CaSnO₃ or SnO₂, from the density at the nucleus by a straight line that is fitted to the measured shifts of 27 sites. How well it ranks similar crystals hasn't been tested.", "Spin–orbit coupling is left out, which can move the gradients at and beside In and Sn. In our tests it moved some heavy elements' by next to nothing, and Bi's in Bi₂Se₃ by over half.", "The remaining notes are on the crystal's structure and ground state.", "The gap of a halide in r²SCAN+rVV10 is typically 25 to 35% too narrow, by our tests.", "With spin–orbit coupling a gap in r²SCAN+rVV10 is usually too narrow, so it needn't be nearer the real one than the gap without."], "structure": {"cell": {"a": 5.982, "c": 4.807}, "sites": [["Sc", "1a", 0, 0, 0], ["In", "1b", "1/3", "2/3", 0.4443], ["Sn", "1c", "2/3", "1/3", 0.9313], ["F", "3d", 0.1602, 0.8398, 0.7777], ["F", "3d", 0.8257, 0.1743, 0.2154]], "relaxed_in": "r²SCAN+rVV10", "starting_structure": "a calculated one from the Alexandria database"}, "values": {"sites": {"Sn": {"isomer_shift_mm_per_s": 3.69, "quadrupole_splitting_mm_per_s": 1.66, "Vzz_1e21_V_per_m2": -20.0, "asymmetry": 0, "Vzz_axis": "along c"}}}, "ground_state": {"method": "r²SCAN+rVV10", "program": "dft", "energy_above_hull_meV_per_atom": 104, "magnetic_order": "none"}, "notes_on_the_results": {"notes": ["By Löwdin's projections, Sn's valence shell holds 1.77 s and 1.05 p electrons, of which the p orbital along the axis of Vzz holds 0.47 electrons, and the two across it 0.29 each on average. These counts move charge from anions to cations, so they compare only between sites with like neighbours, and to about 0.03 electron. In our tests an imbalance of under 0.2 electron followed the gradient poorly. In a few test crystals an s electron was worth about +3.6 mm/s of shift, and a p electron −0.4.", "The remaining notes are on the crystal's structure and ground state.", "The crystal's relaxation began in space group P3 with 9 atoms in the primitive cell, and ended within 0.03 Å of the higher symmetry of space group P3m1."]}, "run_times": {"this_property": ["r²SCAN+rVV10 single point with electric field gradients (9 atoms, 324 k-points): 18 s on 4 vCPUs (AMD EPYC).", "r²SCAN+rVV10 single point (9 atoms, 324 k-points): 18 s on 4 vCPUs (AMD EPYC).", "Together these used 2.4 vCPU-minutes."]}}